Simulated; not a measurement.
{"formula": "Bi2Te2Se", "space_group": "R-3m", "property": "large polarons", "method": {"name": "r²SCAN+rVV10, by Fröhlich's model and Feynman's solution of it, from the band masses, the Born charges and the vibrations at Γ, with the response to a field in r²SCAN", "program": "dft", "known_error": "In our tests on six simple semiconductors and halides, the electrons' coupling lay within 20% of the value that follows from measurements in five (listed by Devreese, arXiv:cond-mat/0004497) and was half of it in CuCl (whose measured phonon we took from memory), and holes, edges of d or f bands and compounds of Pb, Bi or Po weren't tested."}, "notes": ["Spin–orbit coupling is left out. Where the edge is made of the p, d or f levels of Bi or Te or Se, it can change a mass severalfold, and the other values change with the mass.", "Masses are in electron masses, at the polar phonons' energy from each band edge, and α is the Fröhlich coupling. The model leaves out short-range forces, which can trap a carrier whatever its α.", "The remaining notes are on the crystal's structure and ground state.", "The ground state's two gaps alone don't show whether spin–orbit coupling has inverted the bands.", "Without spin–orbit coupling, the gap in r²SCAN+rVV10 of a compound of Pb, Bi or Po can be far wider than the real one, as it is in PbTe and Bi₂Te₃.", "With spin–orbit coupling a gap in r²SCAN+rVV10 is usually too narrow, unless the bands are inverted, so it needn't be nearer the real one than the gap without."], "caution": "Some of these results are doubtful; see the notes after them.", "structure": {"cell": {"a": 4.302, "c": 30.935}, "sites": [["Bi", "6c", 0, 0, 0.3931], ["Te", "6c", 0, 0, 0.2168], ["Se", "3a", 0, 0, 0]], "relaxed_in": "r²SCAN+rVV10", "starting_structure": "a calculated one from the Materials Project"}, "values": {"electron_frohlich_coupling": 0.311, "electron_polaron_binding_meV": 5.1, "electron_polaron_mass_m_e": 0.12, "hole_frohlich_coupling": 0.409, "hole_polaron_binding_meV": 6.7, "hole_polaron_mass_m_e": 0.21, "mean_longitudinal_polar_phonon_meV": 16}, "ground_state": {"method": "r²SCAN+rVV10", "program": "dft", "energy_above_hull_meV_per_atom": 0, "magnetic_order": "none"}, "notes_on_the_results": {"notes": ["ε∞ is 19.92 and ε₀ is 60.4, and 1/ε∞ − 1/ε₀, as a mean over directions, is 0.0319. The longitudinal polar modes that screen most lie between 13 and 19 meV.", "Electrons, at Γ: the conductivity mass is 0.11, and α uses ⟨√m⟩² = 0.12. Summed over the polar modes, α is 0.31, and with a mean phonon of 16 meV the length √(ħ/2mω) is 45.2 Å. The polaron is bound by 5.1 meV, and its mass is 0.12.", "Holes, at Γ: the conductivity mass is 0.20, and α uses ⟨√m⟩² = 0.20. Summed over the polar modes, α is 0.41, and with a mean phonon of 16 meV the length √(ħ/2mω) is 34.5 Å. The polaron is bound by 6.7 meV, and its mass is 0.21.", "With so narrow a calculated gap, ε∞ and a light band's mass can be far off, and the polarons' values with them.", "Spin–orbit coupling more than halves the gap in r²SCAN+rVV10, so these values, which leave it out, may be far off."]}, "run_times": {"this_property": ["r²SCAN+rVV10 finite-difference Γ-point phonons with their ground state (5 atoms, 338 k-points): 95 s on 16 vCPUs (AMD EPYC).", "r²SCAN DFPT permittivity and Born charges with their ground state (5 atoms, 338 k-points, 3,600-point k-mesh for the field's response in a reduced basis): 20 min on 32 vCPUs (Intel Xeon).", "r²SCAN+rVV10 single point with band energies, 2 runs (5 atoms, 147 k-points): 9 s (bands at 11 k-points) and 14 s (bands at 56 k-points) on 4 vCPUs (AMD EPYC).", "Together these used 11 vCPU-hours."]}}